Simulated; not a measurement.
{"formula": "Hg2CdZnS4", "space_group": "I-42m", "property": "point defect", "of": {"defect": "F on S's site"}, "method": {"name": "r²SCAN supercell at one k-point, searched from several starting structures in PBEsol, corrected for its size, and set against HSE06's band edges", "program": "VASP 6.6.1, with our DFT code for the band edges and the permittivity, and pydefect 0.10.1 for the correction"}, "notes": ["Charges from +1 to −1 were calculated, in a supercell of 48 atoms whose images lie 10.8 Å apart. There, at one mean-value k-point, away from Γ, VASP relaxed twelve defect structures with PBEsol, and then, with r²SCAN, the best at each charge that the defect held. A relaxation stops, often at its first step in the second functional, once it is predicted to gain under 4 meV more in the first or 8 meV in the second, and that gain is counted. One that runs out of steps may have up to 50 meV left. The size correction (after Kumagai and Oba) uses a static permittivity of 12.9 to 16.5 by axis."], "caution": "Some of these results are doubtful; see the notes after them.", "structure": {"cell": {"a": 5.783, "c": 11.514}, "sites": [["Hg", "4d", 0, 0.5, 0.25], ["Cd", "2a", 0, 0, 0], ["Zn", "2b", 0, 0, 0.5], ["S", "8i", 0.2349, 0.2349, 0.3835]], "relaxed_in": "r²SCAN", "starting_structure": "a calculated one from the Alexandria database"}, "values": {"host_band_gap_eV": 1.37, "stable_charges": [1, -1], "further_charges_may_be_stable": true, "transition_levels": [{"charges": "+1/-1", "above_valence_band_eV": 1.31, "below_conduction_band_eV": 0.05}], "formation_energy_with_fermi_level_at_valence_band_top_eV": {"+1": -0.29, "-1": 2.34}, "formation_energy_with_fermi_level_in_mid_gap_eV": 0.39, "growth_for_these_energies": {"favours_the_defect": "most", "chemical_potentials_from_elements_at_0_K_eV": {"F": -3.17, "S": -0.48}, "in_equilibrium_with": ["the phases into which the crystal would decompose, in its place", "elemental Hg", "solid CdS from the Materials Project", "solid HgS from the Materials Project", "solid CdF₂ from the Materials Project"]}}, "ground_state": {"method": "r²SCAN", "program": "our DFT code", "energy_above_hull_meV_per_atom": 24, "magnetic_order": "none"}, "repeats": [{"of": "the study of a defect", "report": ["With r²SCAN, our DFT code recomputed the charge states that are stable or nearly so, on VASP's structures, with its own PAW files and elemental energies. The conditions of growth, the permittivity and HSE06's shift of the band edges weren't recomputed. Our DFT code's orbitals weren't examined, so VASP's runs decide which states count, and which of them move with a band edge. VASP's values are in brackets. Counting from the valence-band top, it has (+1/−1) at 1.33 eV (1.31 eV). The defect's formation energy in mid-gap is 0.40 eV (0.39 eV)."], "run_times": {"this_calculation": ["Our DFT code, r²SCAN single point, 4 runs (48 atoms, 1 k-point): from 18 s to 38 s (spin-polarised) on 4 vCPUs (AMD EPYC), summing to 95 s.", "pydefect, finite-size charge corrections, 2 runs: 2 s each on 4 vCPUs (AMD EPYC).", "Our DFT code, r²SCAN single point with band energies (8 atoms, 5×5×5 k-mesh, bands at 26 k-points): 11 s on 4 vCPUs (AMD EPYC).", "Together these used 7.3 vCPU-minutes."]}}], "notes_on_the_results": {"notes": ["Aligned by the mean electrostatic potential, HSE06's valence-band top lies 0.37 eV below r²SCAN's, and its conduction-band bottom 0.23 eV above r²SCAN's, whose gap is 0.76 eV with the supercell's settings. These values leave out spin–orbit coupling, which hardly changes the ground state's gap. Unless it is said below, a deep level stays put while those edges move, so its depth changes by that edge's shift.", "The level (+1/−1) takes more than one electron at once, but there the charge 0 lies 0.05 eV higher by a hydrogen-like estimate, so near that a negative U isn't shown.", "At a charge of +1, it has 1 Zn at 1.97 Å and 1 Cd at 2.26 Å, where S had 1 Zn at 2.34 Å, 1 Cd at 2.55 Å and 2 Hg at 2.56 Å (of which 2 Hg are now 3.40 to 3.45 Å away), and lies 0.5 Å off the site. At a charge of −1, it has 1 Zn at 1.97 Å and 1 Cd at 2.23 Å, where S had 1 Zn at 2.34 Å, 1 Cd at 2.55 Å and 2 Hg at 2.56 Å (of which 2 Hg are now 2.96 Å away), and lies 1.2 Å off the site, and 2 Hg atoms have moved 0.7 Å towards the defect's site.", "These energies put the crystal 24 meV per atom above its competing phases of other formulas, which is within the functional's error, so it is taken as level with them, which narrows the chemical potentials' range or fixes them.", "F₂ is taken as no richer than at 1000 K and 1 bar, and all else is at 0 K. With the Fermi level less than 0.29 eV above the valence-band top its energy is below zero, so it would form until it had pushed the Fermi level back.", "The level (+1/−1) lies so near the conduction-band bottom that the charge −1 may not be stable. Only the nearest neighbours are listed, so longer bonds may be left out.", "The remaining notes are on the crystal's structure and ground state.", "Without spin–orbit coupling, a narrow gap in r²SCAN of a compound of Sb, Te, Hg or Tl can be too wide as well as too narrow."], "on_the_method": {"known_error": "Twenty donors' levels were 0.15 eV from measured ones on average, but the seven deeper than 0.1 eV were 0.4 off and the worst 1.4; formation energies were 0.5 eV off for Schottky and Frenkel pairs, nearly all in halides, and a like calculation of neutral oxygen vacancies was 0.8 eV off."}}, "run_times": {"this_property": ["Our DFT code, HSE06 single point (8 atoms, 75 k-points): 32 s on 16 vCPUs (AMD EPYC).", "Our DFT code, r²SCAN single point with band energies (8 atoms, 5×5×5 k-mesh, bands at 4 k-points): 8 s on 4 vCPUs (AMD EPYC).", "Our DFT code, r²SCAN DFPT Γ-point phonons, permittivity and Born charges with their ground state (8 atoms, 200 k-points, further k-points of its own for the field's response): 52 s on 16 vCPUs (AMD EPYC).", "pydefect, finite-size charge corrections, 11 runs: 2 to 4 s each on 4 vCPUs (AMD EPYC), summing to 35 s.", "Its runs, timed or not, include those on the perfect crystal, and any on an element, but not those behind its hull of competing phases."]}}